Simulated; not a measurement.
{"formula": "BaAg2", "space_group": "I4_1/amd", "property": "orbital make-up of the electronic states", "method": {"name": "r²SCAN, with Löwdin's projections of the states", "program": "our DFT code", "known_error": "In our tests on 61 crystals, our DFT code and VASP agreed within 0.05 eV on a centre and 1 point on a share nine times in ten, but another choice of orbitals often changes a share by 10 to 60% of itself, and typically moves a centre by 0.1 eV, or by 0.3 for an early metal's d and 0.7 for a metal's p."}, "notes": ["Our DFT code projects the states on free atoms' orbitals, made orthogonal by Löwdin's method, and our own script averages over energy, so counts and shares are approximate.", "A shell's centre is the mean energy of the middle 80% of its filled states, over all its element's atoms, and its marks are the means around their 10% and 90% points. Its count includes its share of the bonds, so a formally empty shell has one too.", "Energies are from the Fermi level, and states are counted down to −12 eV, or −17 for Ba 5p. A shell may have gaps between its marks, so its centre is a mean and needn't be a level. Weight in a distant band can pull a mark far out, and the centre too.", "Densities of states are of both spins, and are converged to about 5%, except beside narrow peaks and in dips. Those at the Fermi level are averaged over about 0.1 eV, so beside a steep edge they take in its tail.", "The empty d shell of Ba is projected on for the shares, and not for the counts.", "The d shell of Ba is wide enough to take in part of the neighbours' states, so its weight at the Fermi level can be too high.", "These states are calculated without spin–orbit coupling, which would split Ba 5p."], "caution": "Some of these results are doubtful; see the notes after them.", "structure": {"origin_choice": 2, "cell": {"a": 4.617, "c": 17.044}, "sites": [["Ba", "4a", 0, 0.75, 0.125], ["Ag", "8e", 0, 0.25, 0.2941]], "relaxed_in": "r²SCAN", "starting_structure": "a calculated one from the Alexandria database"}, "values": {"filled_shells": {"Ba 5p": {"electrons_per_atom": 6.0, "centre_eV": -14.28, "lower_mark_eV": -14.4, "upper_mark_eV": -14.2}, "Ag 4d": {"electrons_per_atom": 9.9, "centre_eV": -4.91, "lower_mark_eV": -5.7, "upper_mark_eV": -4.0}}, "states_at_the_fermi_level_per_eV_per_atom": 0.47, "mean_states_per_eV_per_atom_in_ranges_from_the_fermi_level": {"−1.5 to 0 eV": 0.3, "−0.3 to 0 eV": 0.35, "0 to 0.3 eV": 0.53, "0 to 1.5 eV": 0.84}, "shares_at_the_fermi_level_percent": {"Ba 5d": 51, "Ag 4d": 4, "the rest": 45}, "states_at_the_fermi_level_per_eV_per_atom_of_its_element": {"Ba 5d": 0.73, "Ag 4d": 0.028}}, "ground_state": {"method": "r²SCAN", "program": "our DFT code", "energy_above_hull_meV_per_atom": 19, "magnetic_order": "none"}, "notes_on_the_results": {"notes": ["Within 1.5 eV of the Fermi level the density of states, per eV and atom and averaged over about 0.1 eV, is highest (1.50) at +1.25 eV. Within 1.5 eV of the Fermi level it is lowest (0.13) at −1.10 eV.", "The rest of the states lies in shells that aren't named, such as most elements' outer s, or in no orbital, as between the atoms. At the Fermi level it is so large that the named shells are a poor description. Most metals' empty p shells aren't projected on, so their neighbours' counts and shares take in part of that weight.", "The remaining notes are on the crystal's structure and ground state.", "The crystal lies 19 meV per atom above another structure of this formula, one from the Materials Project in space group P6/mmm.", "Another structure of this formula, a measured one (COD 2009180) in space group Imma, lies 12 meV per atom below the crystal."]}, "run_times": {"this_property": ["Our DFT code, r²SCAN single point with density of states, 2 runs (6 atoms, 8×8×8 k-mesh, 15×15×15 k-mesh for the density of states): 25 to 31 s each on 16 vCPUs (Intel Xeon).", "Of these, the runs added for the analysis of the shells (methods run: r²SCAN) used 6.7 vCPU-minutes.", "Of these, the runs added for the analysis of the Fermi level (methods run: r²SCAN) used 8.3 vCPU-minutes.", "A calculation may also rest on runs that weren't added for it."]}}